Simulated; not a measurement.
{"formula": "Ni3Te4", "space_group": "C2/m", "property": "relaxed structure and formation energy", "method": {"name": "r²SCAN", "program": "dft", "known_error": "On compounds other than oxides and halides in our tests, it missed measured formation enthalpies by 0.06 eV per atom and volumes by 1.6% on average. Its competing phases and elements may have used any of our builds. Put on one zero, their energies agreed within 0.13 meV per atom in nine of ten, but about one magnetic run in fifty ended in another state."}, "notes": ["A learned potential took the relaxation's first steps, and DFT finished it. No distortion of lower symmetry was looked for, except any that an order of spins or orbitals brings, so the crystal may be unstable against one.", "The values with spin–orbit coupling rest on a further run, with no atom moved. All the others leave it out.", "The hull is built from a list of measured and predicted phases of these elements, in the same method. Most of those were relaxed by a learned potential and then loosely by DFT, which in a few left the potential's cell as it was.", "In our tests the cohesive energies of 22 transition metals missed by 0.4 eV per atom on average, and a compound carries its elements' errors in proportion.", "The states at the Fermi level are averaged over about 0.1 eV.", "A label such as Ni1 counts that element's sites, in the structure's order.", "The formation energy is relative to ferromagnetic fcc Ni and trigonal Te.", "The relaxed crystal is itself among the listed phases, one from the Materials Project."], "caution": "Some of these results are doubtful; see the notes after them.", "structure": {"cell": {"a": 12.648, "b": 3.957, "c": 6.717, "beta": 121.93}, "sites": [["Ni", "2a", 0, 0, 0], ["Ni", "4i", 0.2531, 0, 0.2405], ["Te", "4i", 0.1239, 0, 0.7839], ["Te", "4i", 0.3693, 0, 0.706]], "relaxed_in": "r²SCAN", "before_relaxation": {"source": "a calculated one from the Materials Project", "space_group": "C2/m", "cell": {"a": 12.635, "b": 3.953, "c": 6.714, "beta": 121.94}, "sites": [["Ni", "2a", 0, 0, 0], ["Ni", "4i", 0.2522, 0, 0.2395], ["Te", "4i", 0.124, 0, 0.7833], ["Te", "4i", 0.3701, 0, 0.706]]}}, "values": {"formation_energy_eV_per_atom": -0.189, "energy_above_hull_meV_per_atom": 31, "cohesive_energy_eV_per_atom": 3.48, "band_gap_eV": 0.0, "states_at_fermi_level_per_eV_per_atom": 0.54, "unenhanced_sommerfeld_coefficient_mJ_per_K2_per_mol_of_atoms": 1.27, "density_g_per_cm3": 7.99, "volume_Å3_per_atom": 20.38, "magnetic_order": "none", "formation_energy_with_spin_orbit_eV_per_atom": -0.184, "band_gap_with_spin_orbit_eV": 0.0, "states_at_fermi_level_with_spin_orbit_per_eV_per_atom": 0.54, "dimensions_of_bonding": 3, "is_polar": false, "nearest_neighbours_Å": {"Ni–Te": 2.58}, "neighbours": {"Ni1": "6 Te (2 at 2.64 and 4 at 2.66 Å) and 2 Ni at 2.72 Å [NiTe₆ octahedron, angles 84 to 96°]", "Ni2": "6 Te at 2.58 to 2.66 Å and 1 Ni at 2.72 Å [NiTe₆ octahedron, angles 81 to 100°]", "Te1": "4 Ni (2 at 2.58, 1 at 2.60 and 1 at 2.64 Å)", "Te2": "5 Ni (2 at 2.65 and 3 at 2.66 Å)"}, "lowest_mixture_of_other_formulas": [{"formula": "NiTe", "space_group": "R3m", "share_of_atoms": 0.571, "formation_energy_eV_per_atom": -0.192, "structure_is_by_analogy": true}, {"formula": "NiTe2", "space_group": "P-3m1", "share_of_atoms": 0.429, "formation_energy_eV_per_atom": -0.225, "structure_is_from": "the Materials Project"}], "energy_above_that_mixture_meV_per_atom": 17}, "notes_on_the_results": {"notes": ["Through its 6 Te, Ni1 shares faces with 2 Ni, edges with 2 Ni, and corners with 12 Ni (Ni–Te–Ni 126 to 129°). Through its 6 Te, Ni2 shares a face with 1 Ni, edges with 6 Ni, and corners with 6 Ni (Ni–Te–Ni 126 to 129°).", "The crystal lies 31 meV per atom above another structure of this formula, one built by analogy with a form of Ni₃Se₄, in space group Fd-3m. That structure has a formation energy of −0.221 eV per atom and 21.7 Å³ per atom, and is listed with 14 atoms in its primitive cell. On its own mesh of k-points, that structure's gap is zero in r²SCAN (a full calculation may find another magnetic order, and a gap that differs by about 1 eV).", "No lower state came from starting with parallel or opposed spins. The first, coarse run had moments, which died in the relaxation."]}, "run_times": {"relaxation_and_ground_state": ["The learned potential PET-OMat, first guess at the structure, which DFT may not use (7 atoms): 8 s on 4 vCPUs (AMD EPYC).", "r²SCAN single point, 18 runs: from 5 s (7 atoms, 270 k-points, light settings) to 78 s (14 atoms, 120 k-points, spin-polarised, light settings) on 4 vCPUs, summing to 8.2 min.", "r²SCAN single point (14 atoms, 120 k-points, spin-polarised, light settings): 45 s on 16 vCPUs (Intel Xeon).", "r²SCAN relaxation, 2 runs (7 atoms, 288 k-points, spin-polarised, 6 steps): 37 to 50 s each on 4 vCPUs.", "r²SCAN single point with band energies (7 atoms, 300 k-points, bands at 409 k-points): 50 s on 4 vCPUs (Intel Xeon 6975P-C).", "r²SCAN single point with density of states (7 atoms, 135 k-points, 1,080-point k-mesh for the density of states): 15 s on 4 vCPUs (Intel Xeon 6975P-C).", "r²SCAN+SOC single point with density of states (7 atoms, 135 k-points, 1,080-point k-mesh for the density of states): 74 s on 4 vCPUs (Intel Xeon Platinum 8488C).", "Together these used 60 vCPU-minutes."]}}